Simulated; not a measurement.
{"formula": "AuSbOSe", "space_group": "P2_1", "property": "Bader charges", "method": {"name": "r²SCAN, with Bader's analysis of the density", "program": "our DFT code", "known_error": "In our tests on over 100 crystals, our DFT code's and VASP's mean charges of an element differed by 0.01 e in the median, and by about 0.3 e at most, in perchlorates, where our DFT code's match a calculation with all the electrons."}, "notes": ["Sites are numbered by element in the order of the structure's list, and are given only where an element's atoms differ by 0.05 e or more.", "A Bader charge is not an oxidation state: in a salt it's usually smaller, and in an alloy it also counts how the atoms share the space.", "Our own script averages the atoms' charges, and gives any maximum of the density on a bond between two like atoms of a non-metal or metalloid to those atoms.", "The values leave out spin–orbit coupling.", "The remaining notes are on the crystal's structure and ground state.", "In our tests on compounds of Rh, Ir, Pd, Pt or Au with oxygen or a halogen, the gap in r²SCAN was typically 30 to 50% narrower than HSE06's, which may itself be too wide."], "caution": "The crystal's structure or ground state is in some doubt; see the notes after the results.", "values": {"mean_charges_e": {"Au": 0.0, "Sb": 1.67, "O": -1.28, "Se": -0.39}, "charges_of_unlike_sites_e": {"Au1": 0.03, "Au2": -0.04, "Sb1": 1.41, "Sb2": 1.93, "Se1": -0.43, "Se2": -0.35}, "mean_basin_volumes_Å3": {"Au": 32.1, "Sb": 23.9, "O": 15.9, "Se": 29.2}}, "structure": {"cell": {"a": 6.446, "b": 5.356, "c": 12.142, "beta": 101.49}, "sites": [["Au", "2a", 0.1496, 0, 0.4933], ["Au", "2a", 0.3845, 0.795, 0.3032], ["Sb", "2a", 0.1013, 1.1035, 0.8211], ["Sb", "2a", 0.4625, 1.0793, 0.0779], ["O", "2a", 0.3275, 0.8419, 0.9528], ["O", "2a", 0.3009, 0.3205, 0.932], ["Se", "2a", -0.0539, 0.5328, 0.7095], ["Se", "2a", 0.3511, 0.9709, 0.6841]], "relaxed_in": "r²SCAN", "starting_structure": "a calculated one from the Open Quantum Materials Database"}, "ground_state": {"method": "r²SCAN", "program": "our DFT code", "energy_above_hull_meV_per_atom": 104, "magnetic_order": "none"}, "notes_on_the_results": {"notes": ["The remaining notes are on the crystal's structure and ground state.", "The crystal's relaxation moved far from the starting structure."]}, "run_times": {"this_property": ["Our DFT code, r²SCAN single point with Bader charges (16 atoms, 105 k-points): 22 s on 16 vCPUs (AMD EPYC)."]}}